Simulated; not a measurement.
{"formula": "NaLi4Cu3F12", "space_group": "Im-3", "property": "Bader charges", "method": {"name": "r²SCAN, with Bader's analysis of the density", "program": "our DFT code", "known_error": "In our tests on over 100 crystals, our DFT code's and VASP's mean charges of an element differed by 0.01 e in the median, and by about 0.3 e at most, in perchlorates, where our DFT code's match a calculation with all the electrons."}, "notes": ["A Bader charge is not an oxidation state: in a salt it's usually smaller, and in an alloy it also counts how the atoms share the space.", "Our own script averages the atoms' charges, and gives any maximum of the density on a bond between two like atoms of a non-metal or metalloid to those atoms.", "Electrons between the atoms, as in an electride, count as an atom's unless the density has a maximum there.", "The remaining notes are on the crystal's structure and ground state.", "Without a U, r²SCAN can turn an insulating oxide or halide with moments into a metal.", "r²SCAN can give a metal moments that are too large, or that the real one lacks, and can choose the wrong order."], "caution": "The crystal's structure or ground state is in some doubt; see the notes after the results.", "structure": {"cell": {"a": 7.352}, "sites": [["Na", "2a", 0, 0, 0], ["Li", "8c", 0.25, 0.25, 0.25], ["Cu", "6b", 0, 0.5, 0.5], ["F", "24g", 0, 0.1723, 0.3172]], "relaxed_in": "r²SCAN", "starting_structure": "a calculated one from the Alexandria database"}, "values": {"mean_charges_e": {"Na": 0.92, "Li": 0.92, "Cu": 1.45, "F": -0.74}, "mean_basin_volumes_Å3": {"Na": 8.8, "Li": 2.8, "Cu": 9.3, "F": 12.6}}, "ground_state": {"method": "r²SCAN", "program": "our DFT code", "energy_above_hull_meV_per_atom": 27, "magnetic_order": "ferromagnetic", "kind_of_order_is_decided_in_this_method": false}, "notes_on_the_results": {"notes": ["The remaining notes are on the crystal's structure and ground state.", "The magnetic order is undecided, since the lowest states are too close to rank with confidence.", "The ground state's Fermi level lies less than 0.1 eV above a gap of about 0.5 eV, with 2 electrons between them for every 20 atoms, and less than 0.1 eV below a gap of about 1.7 eV, with 1 hole between them for every 20 atoms. A functional without exact exchange, or a high symmetry, can spread out a carrier that the real crystal traps."]}, "run_times": {"this_property": ["Our DFT code, r²SCAN single point with Bader charges (20 atoms, 8×8×8 k-mesh, spin-polarised): 32 s on 16 vCPUs (Intel Xeon)."]}}